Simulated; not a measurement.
{"formula": "Cm2SiCl2", "space_group": "P-3m1", "property": "band gap", "method": {"name": "HSE06, without phonons or spin–orbit coupling, but for the values that name the coupling", "program": "dft", "known_error": "We have no test on such magnets, and in our tests on four magnetic dioxides of actinides HSE06 missed the measured gap by 0.3 eV on average."}, "notes": ["Whether the gap is direct is judged in the zone of the magnetic cell, which is twice as large as the crystal's primitive cell and folds its bands.", "That is with the moments along c, and is only an estimate, since a magnet's band edges may be other states in the two methods.", "The remaining notes are on the crystal's structure and ground state.", "Nearly all the compounds of Cm from which the hull is built are copies of like elements' compounds, so a missing competing phase is likelier than usual.", "r²SCAN+rVV10 can choose the wrong magnetic order, or give one to a crystal that really has none."], "values": {"band_gap_eV": 0.37, "gap_type": "direct", "least_direct_gap_eV": 0.37, "band_gap_with_spin_orbit_eV": 0.32}, "structure": {"cell": {"a": 4.166, "c": 9.077}, "sites": [["Cm", "2d", "1/3", "2/3", 0.1806], ["Si", "1a", 0, 0, 0], ["Cl", "2d", "1/3", "2/3", 0.6481]], "relaxed_in": "r²SCAN+rVV10", "starting_structure": "a guess, made by putting other elements into a known structure and scaling its cell"}, "ground_state": {"method": "r²SCAN+rVV10", "program": "dft", "energy_above_hull_meV_per_atom": 44, "band_gap_eV": 0.2, "band_gap_with_spin_orbit_eV": 0.15, "magnetic_order": "antiferromagnetic"}, "notes_on_the_results": {"notes": ["The gap with spin–orbit coupling is HSE06's, less the 0.05 eV that the coupling takes from the gap in r²SCAN+rVV10 on this structure.", "The coupling changes the ground state's gap by at most a third, and on average narrows its direct gaps by under a third of the least one, so the bands are taken not to be inverted by it."]}, "run_times": {"this_property": ["HSE06 single point with band energies, 4 runs (10 atoms, 45 k-points, spin-polarised): from 4.4 min to 8.9 min (both of those: bands at 7 k-points) on 16 vCPUs (Intel Xeon), summing to 27 min.", "PBEsol+U single point, 2 runs (10 atoms, 8 k-points, spin-polarised): 11 to 16 s each on 4 vCPUs (Intel Xeon).", "PBEsol+U search for the lowest filling of the orbitals (10 atoms, 8 k-points, spin-polarised, light settings): 29 s on 4 vCPUs (Intel Xeon).", "Together these used 7.4 vCPU-hours."]}}